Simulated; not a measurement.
{"formula": "Zr4RhAl", "space_group": "I422", "property": "optical response and colour of a metal", "method": {"name": "r²SCAN", "program": "dft", "known_error": "In our tests on 21 metals, its reflectance near 633 nm missed the measured one by 4 percentage points in the median, but by 19 to 28 in copper, TiN and AuAl₂, and in an earlier test by 38 in VN."}, "notes": ["The spectrum is that of independent particles, without local fields or spin–orbit coupling. The free electrons' damping isn't calculated, but taken as 0.1 eV. The transitions between bands are smeared by 0.1 eV, and their lifetimes, which would smooth peaks and dips, are left out.", "A reflectance is a flat surface's at normal incidence, and the colour is that of its mirror reflection in daylight. They and ε are means over polarisations. The film is free-standing and has that mean ε, and the sunlight is AM1.5G. The sphere is far smaller than the wavelength, and a value for a range is a mean over photon energy.", "The lowest plasmon is taken as the first energy at which ε₁ rises through zero with an ε₂ under 2, or under 5 if that zero is sharp. The strongest peak of energy loss can lie far higher. Over 8 eV ε₁ often grazes zero, so the plasmon can be many eV wide, and another zero could have counted. Its energy hasn't been tested against measurement."], "structure": {"cell": {"a": 6.747, "c": 5.325}, "sites": [["Zr", "8j", 0.3417, 0.8417, 0.25], ["Rh", "2a", 0, 0, 0], ["Al", "2b", 0, 0, 0.5]], "relaxed_in": "r²SCAN", "starting_structure": "a calculated one from the Alexandria database"}, "values": {"unscreened_plasma_energy_of_free_electrons_eV": 2.9, "least_unscreened_plasma_energy_over_polarisations_eV": 2.12, "polarisation_of_plasmon_and_onset": "along c", "lowest_plasmon_eV": 16.82, "interband_onset_eV": null, "reflectance_percent": {"450 nm": 55, "550 nm": 54, "633 nm": 59, "650 nm": 60}, "permittivity_at_633_nm": {"ε1": -6.0, "ε2": 17}, "interband_ε2": {"0.5 eV": 118, "0.75 eV": 87, "1 eV": 54, "1.25 eV": 41, "1.5 eV": 27, "2 eV": 17, "3 eV": 14, "5 eV": 10}, "plasmonic_quality_−ε1/ε2_at_633_nm": 0.35, "colour_CIELAB": {"L*": 79, "a*": 3, "b*": 0, "C*": 3}, "sunlight_absorbed_by_an_opaque_piece_percent": 36, "daylight_through_a_10_nm_film_percent": 25, "width_of_hyperbolic_range_eV": 0.0, "absorption_of_a_small_sphere_in_water_um2_per_um3": {"400 to 700 nm": 16, "700 to 1350 nm": 4.1}, "mean_interband_ε2_from_800_to_2500_nm": 62}, "ground_state": {"method": "r²SCAN", "program": "dft", "energy_above_hull_meV_per_atom": 36, "magnetic_order": "none"}, "notes_on_the_results": {"notes": ["The free electrons' plasma energy is 2.90 eV (2.1 across c and 4.0 along c). The plasmon is given for light polarised along c, where the crystal conducts best. That polarisation's ε₁ first rises through zero at 7.81 eV, but with an ε₂ of 3.4 that is too damped to count as a plasmon. With such a loss a zero counts only if its width is under a fifth of its energy, and this one's width is 2.71 eV. The lowest zero that is sharp, or has little loss, is the plasmon at 16.82 eV.", "For light polarised along c, the ε₂ of the transitions between bands is already over 1 at 0.3 eV, the lowest energy that is looked at, so no onset is given. A clear window, in which it stays under 1 just above the plasmon, is looked for only where the plasmon lies under 5 eV.", "At 633 nm, by axis, ε is −2.4 + 17i across c and −13 + 18i along c. Depending on the polarisation, it reflects 54% across c and 69% along c, a contrast of 15 points.", "The absorption of a small sphere of it in water has no strong, clear peak between 0.5 and 5 eV, but rises to 54 μm² per μm³ by 5 eV. The sphere's plasmon needs ε₁ near −3.5 and a small ε₂.", "From 0.3 eV, the lowest energy that is looked at, to 0.67 eV, ε₁ is negative for one polarisation and positive for another, and that is the widest of several such stretches. But to count as hyperbolic it has to be larger in size than ε₂ in both, and no such range is 0.05 eV wide. Within that stretch it comes nearest at 0.33 eV, where ε is 48 + 175i across c and −62 + 223i along c."]}, "run_times": {"this_property": ["r²SCAN single point with independent-particle optics (6 atoms, 8×8×8 k-mesh, 96 bands, k·p interpolation between the k-points): 45 s on 4 vCPUs (AMD EPYC)."]}}